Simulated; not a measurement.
{"formula": "Ni2IrInB", "space_group": "P4/mmm", "property": "optical response and colour of a metal", "method": {"name": "r²SCAN", "program": "dft", "known_error": "In our tests on 21 metals, its reflectance near 633 nm missed the measured one by 4 percentage points in the median, but by 19 to 28 in copper, TiN and AuAl₂, and in an earlier test by 38 in VN."}, "notes": ["The spectrum is that of independent particles, without local fields or spin–orbit coupling. The free electrons' damping isn't calculated, but taken as 0.1 eV. The transitions between bands are smeared by 0.1 eV, and their lifetimes, which would smooth peaks and dips, are left out.", "A reflectance is a flat surface's at normal incidence, and the colour is that of its mirror reflection in daylight. They and ε are means over polarisations. The film is free-standing and has that mean ε, and the sunlight is AM1.5G. The sphere is far smaller than the wavelength, and a value for a range is a mean over photon energy. The dip is the lowest clear local minimum from 390 to 750 nm, and its place is only rough.", "These are the figures of the magnetic order that is given, and can change much with that order. The plasma energy and colour can be far off if the moments are false.", "The lowest plasmon is taken as the first energy at which ε₁ rises through zero with an ε₂ under 2, or under 5 if that zero is sharp. The strongest peak of energy loss can lie far higher. Over 8 eV ε₁ often grazes zero, so the plasmon can be many eV wide, and another zero could have counted. Its energy hasn't been tested against measurement."], "caution": "The crystal's structure or ground state is in some doubt; see the notes after the results.", "values": {"unscreened_plasma_energy_of_free_electrons_eV": 4.06, "least_unscreened_plasma_energy_over_polarisations_eV": 3.86, "polarisation_of_plasmon_and_onset": "none, as they are those of the mean ε", "lowest_plasmon_eV": 15.28, "interband_onset_eV": null, "reflectance_percent": {"450 nm": 40, "550 nm": 51, "633 nm": 55, "650 nm": 55}, "permittivity_at_633_nm": {"ε1": -1.9, "ε2": 19}, "dip_in_reflectance": {"wavelength_nm": 400, "reflectance_percent": 31}, "interband_ε2": {"0.5 eV": 20, "0.75 eV": 26, "1 eV": 26, "1.25 eV": 26, "1.5 eV": 23, "2 eV": 18, "3 eV": 7.4, "5 eV": 8.0}, "plasmonic_quality_−ε1/ε2_at_633_nm": 0.1, "colour_CIELAB": {"L*": 77, "a*": -1, "b*": 12, "C*": 12}, "sunlight_absorbed_by_an_opaque_piece_percent": 47, "daylight_through_a_10_nm_film_percent": 30, "width_of_hyperbolic_range_eV": 0.0, "absorption_of_a_small_sphere_in_water_um2_per_um3": {"400 to 700 nm": 21, "700 to 1350 nm": 5.4}, "mean_interband_ε2_from_800_to_2500_nm": 25}, "structure": {"cell": {"a": 3.95, "c": 4.05}, "sites": [["Ni", "2e", 0, 0.5, 0.5], ["Ir", "1a", 0, 0, 0], ["In", "1c", 0.5, 0.5, 0], ["B", "1b", 0, 0, 0.5]], "relaxed_in": "r²SCAN", "starting_structure": "a calculated one from the Alexandria database"}, "ground_state": {"method": "r²SCAN", "program": "dft", "energy_above_hull_meV_per_atom": 64, "magnetic_order": "antiferromagnetic", "kind_of_order_is_decided_in_this_method": false}, "notes_on_the_results": {"notes": ["The free electrons' plasma energy is 4.06 eV (4.2 across c and 3.9 along c). The mean ε₁ first rises through zero at 0.73 eV, but with an ε₂ of 30 that is too damped to count as a plasmon. The lowest zero that is sharp, or has little loss, is the plasmon at 15.28 eV.", "Up to 8 eV, the mean ε₂ of the transitions between bands has local peaks of 28 at 0.9 eV, 10 at 4.4 eV and 11 at 6.0 eV. It is already over 1 at 0.3 eV, the lowest energy that is looked at, so no onset is given. A clear window, in which it stays under 1 just above the plasmon, is looked for only where the plasmon lies under 5 eV.", "At 633 nm, depending on the polarisation, it reflects 53% across c and 58% along c, a contrast of 6 points by the unrounded values.", "Between 0.5 and 5 eV, a small sphere of it in water absorbs with its most prominent peak at 2.91 eV, where its cross-section for each volume is 30 μm² per μm³ and ε is 0.62 + 7.6i for the polarisation that absorbs most. By 5 eV that cross-section has risen further, to 39. The sphere's plasmon needs ε₁ near −3.5 and a small ε₂.", "From 6.49 eV to 6.98 eV, ε₁ is negative for one polarisation and positive for another, and that is the widest of several such stretches. But to count as hyperbolic it has to be larger in size than ε₂ in both, and no such range is 0.05 eV wide. Within that stretch it comes nearest at 6.64 eV, where ε is −1.2 + 8.7i across c and 0.96 + 8.5i along c.", "The remaining notes are on the crystal's structure and ground state.", "The magnetic order is undecided, since the lowest states are too close to rank with confidence. Only some starts reach its moments, and DFT often gives such a metal moments that the real one lacks, so this one's may not be real."]}, "run_times": {"this_property": ["r²SCAN single point with independent-particle optics (5 atoms, 1,296 k-points, 648-point k-mesh for the optics, 72 bands, k·p interpolation between the k-points, spin-polarised): 95 s on 4 vCPUs (AMD EPYC)."]}}